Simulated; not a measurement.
{"what": "The passage of one Ir atom through monolayer 1H-MoS₂ with two S vacancies, one in each face and as close as they can be, at 4% biaxial tension.", "series": ["Metals through monolayer 1H-MoS₂ with two S vacancies, one in each face and as close as they can be, at 4% biaxial tension (the metal changes)", "Ir through monolayer 1H-MoS₂ with two S vacancies, one in each face and as close as they can be, under biaxial tension (the strain changes)"], "method": "Plane-wave PAW DFT in our DFT code, with a smooth cutoff about 570 eV, Gaussian smearing of 0.01 eV, a dipole correction and a search for lower electronic states at each minimum and top. Structures, and every value that names no other method, are from r²SCAN+rVV10 on Γ alone, at its own lattice constant. The values of HSE06+rVV10, rev-vdW-DF2, RPBE are single points at those structures, and not their own minima or saddles. HSE06's rVV10 has our DFT code's own fitted damping. RPBE has no dispersion. Each value under energies includes the change that r²SCAN+rVV10 gave on a Γ-centred 3×3 k-mesh. The periodic cell is neutral, with one guest, and the sheet free-standing, with no substrate, metal film or field. Energies are static, with no zero-point or thermal terms, and with collinear spin and no spin–orbit coupling.", "search": "The learned potential PET-MAD-S 1.6 proposed the structures: it dropped the atom on up to ten spots of each face (or of one, where they're alike) and put it at 16 random places in the sheet, all within 2.5 Å of the defect's middle, and relaxed 8 ways through, of which 1 had its minima relaxed in DFT. The minima and tops given here were then relaxed in r²SCAN+rVV10, with every atom free and the cell fixed, the tops by a climbing elastic band. The atom was also dropped into the widest channel in r²SCAN+rVV10 itself. The path is the lowest over all those hops, which may be joined through copies by symmetry. Hops that looked far lower than the highest weren't climbed. No path was tried on which the atom stays behind in place of one of the sheet's, so a lower route may exist.", "lab_check": "The barriers are unchecked, as we found no measured one for a metal's passage through a known opening. Against related measurements, mostly on supported sheets or bulk crystals, r²SCAN+rVV10 missed two of our marks. Taking a top under the free atom's energy plus 0.3 eV as passable, it gave 4 of 5 reported outcomes (3 of them inferred with DFT's help), but not the only one that was blocked, Au at bilayer silica. For K on graphene it gave a binding 46% (0.46 eV) stronger, and a height just over 7% lower, than those on graphite, against marks of 25% and 7%. It met our marks on 6 bond lengths in graphene's holes (1.2% off on average; 4 are EXAFS fits of N-doped carbon powders) and on adatoms' sites and magnetism (5 of 6 right, but not Co's site).", "known_errors": "The search can miss a lower path or minimum. A second one, with other random starts and twice the effort, moved 5 of 58 random cases' barriers by over 0.1 eV: one down by 0.4 eV (53%), and four up by 8 to 14%. Another learned potential led DFT to a barrier over 0.1 eV lower in 2 of 27 (by 4 to 5%), and to such a deeper minimum in 1 of 28 (by 7% of its binding). Cells about twice as large moved 10 barriers by 0.05 eV on average (1.5% of their mean, but 45% of the smallest), and their binding energies by up to 7%, though the cases that depend most on the k-mesh weren't among them. In 4 cases VASP, on the same structures, differed by up to 0.02 eV in the barrier (at most 8%) and up to 0.13 eV in the binding energy (29% of that one).", "definitions": "A minimum counts if the guest has pulled none of the sheet's atoms from its place and lies within 3.3 Å of the defect's axis, or else only where no other was found. A landing is the lowest such one that an atom dropped from that side relaxed into, which can lie within the sheet, or at which the proposed paths stopped at over 2.1 Å from the middle on that side, if the way from there has the same top. A barrier is the path's top over that landing, so it leaves out the energy to get away again afterwards. The binding energy is the free atom's and the empty sheet's, less that of the deepest minimum that counts, which needn't lie on the path. A height is over the sheet's middle plane, as that lies about the atom. The solid metal is fcc Ir.", "empty_sheet": {"cell": "Mo27S52", "unstrained_lattice_constant_A": 3.172, "faces_are_alike": true, "widest_straight_channel_radius_to_the_nuclei_A": 1.82, "cell_moment_muB": {"r²SCAN+rVV10": 0.0, "HSE06+rVV10": 0.0, "rev-vdW-DF2": 0.0, "RPBE": 0.0}, "highest_filled_and_lowest_empty_level_from_the_upper_vacuum_eV": {"r²SCAN+rVV10": [-5.85, -5.18], "HSE06+rVV10": [-6.15, -5.05]}, "about": "This is the lowest form that was found from starts near the plain cut. One whose atoms have hopped to other sites could be lower.", "largest_move_as_the_opening_relaxed_A": 0.15}, "free_atom_moment_muB": {"r²SCAN+rVV10": 3.0, "HSE06+rVV10": 3.0, "rev-vdW-DF2": 3.0, "RPBE": 3.0}, "outcome": "In r²SCAN+rVV10 the opening holds the atom 3.6 eV more tightly than the perfect sheet does, so getting away costs more than passing.", "energies": {"barrier_from_above_eV": {"r²SCAN+rVV10": 0.47, "HSE06+rVV10": 0.55, "rev-vdW-DF2": 0.39, "RPBE": 0.53}, "binding_energy_eV": {"r²SCAN+rVV10": 7.06, "HSE06+rVV10": 7.25, "rev-vdW-DF2": 7.01, "RPBE": 5.6}, "top_over_the_free_atom_eV": {"r²SCAN+rVV10": -6.59, "HSE06+rVV10": -6.7, "rev-vdW-DF2": -6.62, "RPBE": -5.08}, "deepest_minimum_over_the_solid_metal_eV": {"r²SCAN+rVV10": 0.53}, "top_over_the_solid_metal_eV": {"r²SCAN+rVV10": 1.0}, "deepest_minimum_over_an_adatom_on_the_perfect_sheet_eV": {"r²SCAN+rVV10": -3.6, "HSE06+rVV10": -3.98, "rev-vdW-DF2": -3.28, "RPBE": -2.9}, "top_over_an_adatom_on_the_perfect_sheet_eV": {"r²SCAN+rVV10": -3.13, "HSE06+rVV10": -3.43, "rev-vdW-DF2": -2.89, "RPBE": -2.37}}, "agreement": {"barrier_from_above": "The 4 functionals span 0.16 eV (34% of r²SCAN+rVV10's value), and agree on the sign.", "binding_energy": "The 4 functionals span 1.65 eV (23% of r²SCAN+rVV10's value), and agree on the sign.", "top_over_the_free_atom": "The 4 functionals span 1.62 eV (25% of r²SCAN+rVV10's value), and agree on the sign."}, "rates": {"about": "log₁₀ of the passages a second of an atom at the upper landing, by Arrhenius's law with an assumed, and not calculated, attempt frequency of 10¹³ per second. It leaves out getting away on the far side, and the atom's leaving by easier ways.", "at_100_C": {"r²SCAN+rVV10": 6.7, "HSE06+rVV10": 5.6, "rev-vdW-DF2": 7.7, "RPBE": 5.8, "spread_in_decades": 2.2}, "at_400_C": {"r²SCAN+rVV10": 9.5, "HSE06+rVV10": 8.9, "rev-vdW-DF2": 10.1, "RPBE": 9.0, "spread_in_decades": 1.2}}, "landing_from_above": {"height_A": 0.66, "nearest_neighbours_A": {"Mo": [2.36, 2.36, 2.37]}, "guest_hirshfeld_moment_muB": 0.08, "guest_bader_charge_e": -0.7, "largest_move_of_a_sheet_atom_A": 0.54, "cell_moment_muB": {"r²SCAN+rVV10": 1.0, "HSE06+rVV10": 1.0, "rev-vdW-DF2": 1.0, "RPBE": 1.0}, "highest_filled_and_lowest_empty_level_from_the_upper_vacuum_eV": {"r²SCAN+rVV10": [-5.84, -5.31], "HSE06+rVV10": [-6.19, -5.22]}}, "top_of_the_path": {"height_A": 0.0, "nearest_neighbours_A": {"Mo": [2.32, 2.32, 2.32]}, "guest_hirshfeld_moment_muB": 0.09, "guest_bader_charge_e": -0.74, "largest_move_of_a_sheet_atom_A": 0.57, "cell_moment_muB": {"r²SCAN+rVV10": 1.0, "HSE06+rVV10": 1.0, "rev-vdW-DF2": 1.0, "RPBE": 1.0}, "highest_filled_and_lowest_empty_level_from_the_upper_vacuum_eV": {"r²SCAN+rVV10": [-5.86, -5.74], "HSE06+rVV10": [-6.19, -5.8]}, "energy_of_bending_the_sheet_alone_eV": 1.73}, "path": {"about": "From above to below, in r²SCAN+rVV10, without the finer mesh. Energies count from the landing from above, and the images' include the smearing's entropy.", "steps": [{"minimum_eV": 0.0, "height_A": 0.66, "nearest_neighbours_A": {"Mo": [2.36, 2.36, 2.37]}}, {"hop": "climbed", "top_eV": 0.51, "images_height_A": [0.66, 0.52, 0.0, -0.54, -0.66], "images_eV": [0.0, 0.06, 0.51, 0.05, 0.0], "images_cell_moment_muB": [1.0, 1.0, 1.0, 1.0, 1.0]}, {"minimum_eV": 0.0, "height_A": -0.66, "nearest_neighbours_A": {"Mo": [2.36, 2.36, 2.37]}}], "crosses_this_far_from_the_axis_A": 0.0}, "structures": {"about": "Cartesian positions in Å, from r²SCAN+rVV10, of the guest and of 24 of the sheet's atoms about its way.", "cell": [[14.847, 8.572, 0.0], [-14.847, 8.572, 0.0], [0.0, 0.0, 17.0]], "empty": ["Mo 3.23 -1.87 0.00", "Mo 1.52 0.88 0.00", "S 3.18 0.02 1.52", "S 3.18 0.02 -1.52", "Mo 4.91 0.96 0.00", "Mo -1.52 0.88 0.00", "Mo -3.28 3.77 0.00", "S -1.61 2.75 1.52", "S -1.61 2.75 -1.52", "Mo 0.00 3.73 0.00", "S 1.61 2.75 1.52", "S 1.61 2.75 -1.52", "Mo 3.28 3.77 0.00", "Mo -1.62 -4.73 0.00", "Mo -3.23 -1.87 0.00", "S -1.57 -2.77 1.52", "S -1.57 -2.77 -1.52", "Mo 1.62 -4.73 0.00", "Mo 0.00 -1.75 0.00", "S 1.57 -2.77 1.52", "S 1.57 -2.77 -1.52", "Mo -4.91 0.96 0.00", "S -3.18 0.02 1.52", "S -3.18 0.02 -1.52"], "landing_from_above": ["Ir -0.06 -0.03 0.66", "Mo 3.29 -1.91 0.02", "Mo 1.92 1.11 0.01", "S 3.38 0.03 1.55", "S 3.37 0.01 -1.53", "Mo 5.02 0.96 0.00", "Mo -1.95 1.20 -0.02", "Mo -3.35 3.91 -0.01", "S -1.73 2.96 1.55", "S -1.70 2.98 -1.57", "Mo -0.01 3.80 0.02", "S 1.71 2.91 1.55", "S 1.69 2.91 -1.53", "Mo 3.34 3.87 0.00", "Mo -1.68 -4.84 -0.01", "Mo -3.32 -1.91 0.02", "S -1.67 -2.94 1.52", "S -1.70 -2.93 -1.53", "Mo 1.71 -4.86 -0.01", "Mo 0.07 -2.29 -0.02", "S 1.70 -2.98 1.55", "S 1.73 -2.96 -1.57", "Mo -5.03 0.96 -0.01", "S -3.38 0.02 1.52", "S -3.39 -0.01 -1.53"], "top_of_the_path": ["Ir 0.00 0.00 0.00", "Mo 3.28 -1.90 0.00", "Mo 2.01 1.16 0.00", "S 3.41 0.01 1.55", "S 3.41 0.01 -1.54", "Mo 5.06 0.94 0.00", "Mo -2.01 1.16 0.00", "Mo -3.34 3.91 0.00", "S -1.71 2.95 1.54", "S -1.71 2.95 -1.54", "Mo 0.00 3.79 0.00", "S 1.71 2.95 1.54", "S 1.71 2.95 -1.54", "Mo 3.35 3.91 0.00", "Mo -1.71 -4.85 0.00", "Mo -3.28 -1.90 0.00", "S -1.70 -2.96 1.54", "S -1.70 -2.96 -1.54", "Mo 1.71 -4.85 0.00", "Mo 0.00 -2.32 0.00", "S 1.70 -2.96 1.55", "S 1.70 -2.96 -1.54", "Mo -5.06 0.94 0.00", "S -3.41 0.01 1.54", "S -3.41 0.01 -1.54"]}, "run_times": ["relaxation with r²SCAN+rVV10 in our DFT code (3 atoms): 6 s on 8 vCPUs (AMD EPYC).", "starting structures, relaxed by the learned potential PET-MAD-S 1.6 (79 atoms): 63 s on 4 vCPUs (AMD EPYC).", "r²SCAN+rVV10 relaxations in our DFT code, with searches for lower electronic states, 18 runs (79 to 80 atoms): 174 to 1,035 s each on 16 vCPUs (AMD EPYC, Intel Xeon).", "a search for resting places and paths, by the learned potential PET-MAD-S 1.6 (80 atoms): 579 s on 8 vCPUs (Intel Xeon).", "r²SCAN+rVV10 climbing elastic band in our DFT code, with a search for lower electronic states at its top, 2 runs (80 atoms): 2,225 to 2,412 s each on 16 vCPUs (AMD EPYC).", "single points in our DFT code, with searches for lower electronic states, by r²SCAN+rVV10, rev-vdW-DF2, RPBE, 4 runs (1 to 80 atoms): 139 to 1,349 s each on 16 vCPUs (AMD EPYC).", "HSE06+rVV10 single point in our DFT code, started from r²SCAN+rVV10's, with searches for lower electronic states, 4 runs (1 to 80 atoms): 32 to 109 s each on one H200.", "single points in our DFT code, with searches for lower electronic states, by r²SCAN+rVV10 (79 atoms): 670 s on 16 vCPUs (AMD EPYC).", "r²SCAN+rVV10 relaxation of the solid metal in our DFT code (1 atoms): 9 s on 8 vCPUs (AMD EPYC)."]}